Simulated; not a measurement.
{"formula": "Ag2PSe3", "space_group": "P2_12_12_1", "property": "point defect", "of": {"defect": "O on Se's site", "site": ["Se", "4a", 0.2364, 0.1962, 0.7867]}, "method": {"name": "r²SCAN supercell at one k-point, searched from several starting structures in PBEsol, corrected for its size, and set against HSE06's band edges", "program": "VASP 6.6.1, with our DFT code for the band edges and the permittivity, and pydefect 0.10.1 for the correction", "known_error": "This sort of defect wasn't checked systematically, but donors' levels deeper than 0.1 eV were 0.4 eV from measured ones on average, and anion vacancies' 0.6 eV; formation energies were 0.5 eV off for Schottky and Frenkel pairs, nearly all in halides, and a like calculation of neutral oxygen vacancies was 0.8 eV off."}, "notes": ["Charges from +2 to −2 were calculated, in a supercell of 96 atoms whose images lie 13.2 Å apart. There, at one mean-value k-point, away from Γ, VASP relaxed 18 defect structures with PBEsol, and then, with r²SCAN, the best at each charge that the defect held. A relaxation stops, often at its first step in the second functional, once it is predicted to gain under 4 meV more in the first or 8 meV in the second, and that gain is counted. One that runs out of steps may have up to 50 meV left. The size correction (after Kumagai and Oba) uses a static permittivity taken as 11.4 to 14.2 by axis. In our DFT code's perturbation theory with r²SCAN a polar vibration is too near zero in frequency to fix the permittivity, and that vibration is taken as real and very soft. Of three sites it is on the one that is lowest at a charge of 0, by 0.10 and 0.16 eV in PBEsol. Its other charges were started only there, and on another site its levels may differ. Of the six sites that Se has, only three were calculated.", "An electron that might trap itself beside it wasn't sought. Only the nearest neighbours are listed, so longer bonds may be left out.", "The remaining notes are on the crystal's structure and ground state.", "r²SCAN puts Cu's and Ag's filled d levels too high, so such a compound's gap is typically 0.6 to 1.1 eV too narrow, and can close."], "caution": "Some of these results are doubtful; see the notes after them.", "structure": {"cell": {"a": 6.583, "b": 11.653, "c": 14.475}, "sites": [["Ag", "4a", 0.0325, 0.1966, 0.1094], ["Ag", "4a", 0.081, 0.3834, 0.6256], ["Ag", "4a", 0.0884, 0.6391, 0.6122], ["Ag", "4a", 0.2279, 0.2883, 0.3715], ["P", "4a", 0.07, 0.0049, 0.4558], ["P", "4a", 0.1112, 0.9707, 0.2991], ["Se", "4a", 0.0831, 0.6753, 0.0367], ["Se", "4a", 0.1103, 0.363, 0.9859], ["Se", "4a", 0.1288, 0.9868, 0.0187], ["Se", "4a", 0.1937, 0.4725, 0.2616], ["Se", "4a", 0.2051, 0.8831, 0.745], ["Se", "4a", 0.2364, 0.1962, 0.7867]], "relaxed_in": "r²SCAN", "starting_structure": "a measured one from the Crystallography Open Database"}, "values": {"host_band_gap_eV": 1.87, "stable_charges": [0, -2], "transition_levels": [{"charges": "0/-2", "above_valence_band_eV": 1.4, "below_conduction_band_eV": 0.48}], "formation_energy_with_fermi_level_at_valence_band_top_eV": {"0": 0.8, "-1": 2.36, "-2": 3.59}, "formation_energy_with_fermi_level_in_mid_gap_eV": 0.8, "growth_for_these_energies": {"favours_the_defect": "most", "chemical_potentials_from_elements_at_0_K_eV": {"O": -2.93, "Se": -0.24}, "in_equilibrium_with": ["solid P₂O₅ from the Materials Project", "solid Ag₄P₃Se₄ (structure by analogy)", "solid Ag₇PSe₆ from the Materials Project"]}, "capture_of_a_carrier": {"charge_before": -2, "captures": "hole", "zero_phonon_line_eV": 1.22, "relaxation_energy_eV": 0.41, "mean_phonon_energy_meV": 18, "huang_rhys_factor": 22.9, "classical_barrier_to_nonradiative_capture_eV": 0.4, "emission_peak_if_radiative_eV": 0.81, "emission_width_at_300_K_eV": 0.35}}, "ground_state": {"method": "r²SCAN", "program": "our DFT code", "energy_above_hull_meV_per_atom": 0, "magnetic_order": "none"}, "notes_on_the_results": {"notes": ["Aligned by the mean electrostatic potential, HSE06's valence-band top lies 0.37 eV below r²SCAN's, and its conduction-band bottom 0.18 eV above r²SCAN's, whose gap is 1.33 eV with the supercell's settings. Unless it is said below, a deep level stays put while those edges move, so its depth changes by that edge's shift.", "The level (0/−2) takes more than one electron at once (negative U), and there the charge −1 lies 0.17 eV higher.", "At a charge of 0, it has 1 P at 1.50 Å and 1 Ag at 2.57 Å, where Se had 1 P at 2.20 Å and 1 Ag at 2.68 Å, and lies 0.7 Å off the site. At a charge of −2, it has 1 P at 1.49 Å, where Se had 1 P at 2.20 Å and 1 Ag at 2.68 Å (of which 1 Ag is now 3.00 Å away), and lies 1.0 Å off the site, and one Se atom has moved 1.0 Å towards the defect's site.", "At a charge of −2 the defect can capture a hole from the valence-band top, which frees 1.22 eV. The atoms then move, by 8.5 amu^½ Å in mass-weighted distance, and give 0.41 eV to phonons, so the emission peaks at 0.81 eV. Of that relaxation, 0.05 eV is the correction for the cell's size, mostly for the ions' polarisation beyond it. The motion and its forces are only those within the cell. By the forces that set off that motion, the phonons' mean energy is 18 meV, and so the Huang–Rhys factor is 23. That makes the band 0.20 eV wide at half its height in the cold, and 0.35 eV at 300 K. The two states' parabolas cross 0.40 eV up, which is the classical barrier to capture without light. Any error in HSE06's gap passes into these energies. This capture is at the level (−1/−2), 1.22 eV above the valence-band top and 0.65 eV below the conduction-band bottom. That isn't among the levels above, since the state at a charge of −1 misses being stable by 0.17 eV where it comes nearest. In that state, with one unpaired electron and 56% of the atoms' spin on one Se and one P, it has 1 P at 1.50 Å, where Se had 1 P at 2.20 Å and 1 Ag at 2.68 Å (of which 1 Ag is now 2.96 Å away), and lies 0.8 Å off the site. Stiff modes rule the phonons' mean energy, so the Huang–Rhys factor is a lower bound. In our tests in GaN, this method's emission peaks were 0.15 to 0.9 eV too low.", "At a charge of −2 at least one starting structure didn't settle, or rearranged the whole cell, and is left out.", "O₂ is taken as no richer than at 1000 K and 1 bar, and all else is at 0 K. With the Fermi level less than 0.08 eV below the conduction-band bottom its energy is below zero, so it would form until it had pushed the Fermi level back."]}, "run_times": {"this_property": ["Our DFT code, r²SCAN single point (48 atoms, 8 k-points): 75 s on 4 vCPUs (AMD EPYC).", "Our DFT code, HSE06 single point with band energies (48 atoms, 4 k-points, bands at 3 k-points): 8.9 min on 32 vCPUs (Intel Xeon).", "Our DFT code, r²SCAN single point with band energies (48 atoms, 30 k-points, bands at 4 k-points): 68 s on 16 vCPUs (AMD EPYC).", "Our DFT code, r²SCAN DFPT Γ-point phonons, permittivity and Born charges with their ground state (48 atoms, 24 k-points, further k-points of its own for the field's response): 25 min on 16 vCPUs (AMD EPYC).", "pydefect, finite-size charge corrections, 18 runs: 2 to 4 s each on 4 vCPUs, summing to 51 s.", "Its runs, timed or not, include those on the perfect crystal, and any on an element, but not those behind its hull of competing phases."]}}